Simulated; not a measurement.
{"formula": "Zr2FeNi", "space_group": "Amm2", "property": "magnetic moments under pressure", "method": {"name": "r²SCAN, from cells of slightly less and more volume with the shape and atoms relaxed, at 0 K", "program": "dft", "known_error": "In our tests of r²SCAN on three strongly magnetic metals, the net moment's fall with pressure was within 12% of the measured one in two of them, but three times too small in YFe₂, and in 29 crystals whose d ln m/d ln V was 1 or more, another meta-GGA found no magnetic order in half, and typically differed by a factor of two in the rest."}, "notes": ["The remaining notes are on the crystal's structure and ground state.", "r²SCAN puts the magnetic metals Cr, Fe and Co too low in energy beside many of their compounds, so one that has been made can seem unstable, most of all where that element is among its competing phases.", "r²SCAN can give a metal moments that are too large, or that the real one lacks, and can choose the wrong order."], "caution": "The crystal's structure or ground state is in some doubt; see the notes after the results.", "structure": {"cell": {"a": 3.891, "b": 3.435, "c": 10.189}, "sites": [["Zr", "2a", 0, 0, 0], ["Zr", "2b", 0.5, 0, 0.2871], ["Fe", "2a", 0, 0, 0.7185], ["Ni", "2b", 0.5, 0, 0.565]], "relaxed_in": "r²SCAN", "starting_structure": "a guess, made by putting other elements into another crystal's structure, and relaxing or resizing it with learned potentials"}, "values": {"log_moment_slope_with_log_volume": 2.18, "hydrostatic_bulk_modulus_GPa": 115}, "ground_state": {"method": "r²SCAN", "program": "dft", "energy_above_hull_meV_per_atom": 129, "magnetic_order": "ferromagnetic", "kind_of_order_is_decided_in_this_method": false}, "notes_on_the_results": {"notes": ["With 2% less and more volume (steps of 0.02 in ln V), and the shape and atoms relaxed, in the same magnetic order, the pressure changes by +2.37 and −2.23 GPa, which is a bulk modulus of 115 GPa. Each 1% of volume changes a by −0.07%, b by 0.53% and c by 0.54%.", "The integral of the spin density's size, which is 0.89 μB per atom, changes by −4.50% when squeezed and by +4.21% when stretched, so d ln m/d ln V is 2.18. The net moment changes by −0.051 and +0.044 μB per formula unit.", "The remaining notes are on the crystal's structure and ground state.", "The magnetic order is undecided, since the lowest states are too close to rank with confidence."]}, "run_times": {"this_property": ["r²SCAN relaxation in a fixed cell, 8 runs (4 atoms, 3,300 k-points, spin-polarised): from 19 s (1 step) to 3.6 min (4 steps) on 16 vCPUs, summing to 9.1 min."]}}